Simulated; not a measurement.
{"film": "amorphous InGaZnO₄ (cooled at 3 K/ps)", "defect": "one added O", "series": "Added O atoms in amorphous InGaZnO₄ (cooled at 3 K/ps), from site to site", "method": "Plane-wave PAW DFT in our DFT code, at the one k-point (¼, ¼, ¼) and at the film's own fixed lattice. r²SCAN found the structures, with the middle of a smooth cutoff at 330 eV in the searches and then at 540 eV. HSE06, DD-PBE0 and HISS are single points at those structures, at 510 eV. DD-PBE0 has 1/ε∞ = 0.275 of exact exchange, by the film's calculated ε∞, and HISS is a double range-separated hybrid. An even number of electrons was relaxed without spin, and then tested for a lower magnetic state in r²SCAN, but in the hybrids only at a peroxide's saddles with a narrow gap. \"HSE06, relaxed\" is no single point, but has each structure converged again in HSE06. At each charge DFT relaxed starting structures about the site. Where a first round of those gave a form of the wanted sort, with an even number of electrons, a learned potential proposed more. The lowest form of that sort was taken, which needn't be the lowest in the cell. Where hops were searched, it then settled, step by step, into any lower minimum that it reaches with its charge kept, either over less than 0.2 eV or, if that minimum is no hop away, by a way no higher than its lowest hop. The film wasn't annealed about it. At −2 the added O is an oxide ion like the rest, and is taken to be the one that is left over when all O are matched to the perfect film's sites by the least movement. At 0 two O are bonded, as a peroxide. The first starts lay within about 3.5 Å of the chosen O, and were followed wherever they relaxed to. The charge −1, which has one hole within 4.2 Å of the added O, was searched from their forms. A single hole counts as trapped if two atoms have at least 0.45 of its spin in r²SCAN, by Hirshfeld's moments. r²SCAN tends to spread a hole, and to distort the film too little about it. It may find none where a hybrid would, and the hybrids' single points may bind one too weakly. That, or a missed form, would make the correlation energy U too low. So a hole was also relaxed in HSE06 directly, with the metals pushed back from one O near the defect, and the spin set there. It began from r²SCAN's lowest minimum, or from the form with no hole, and r²SCAN's starts may include its result. In \"HSE06, relaxed\", levels and comparisons between sites take the lower of the two forms, unless that hole went over 4.2 Å away. Where it's over 0.1 eV the lower, those comparisons leave out the other methods' values that involve this charge, as a film's means always do. They leave out those values in every method where HSE06's hole didn't stay at the defect, and r²SCAN's lies over 0.2 eV above one that spread or went elsewhere. A formation energy has the Fermi level at the same method's conduction edge, counts O from ½O₂ at rest, and has Kumagai and Oba's correction for a charge's images. A level (q/q′) is the Fermi level at which those charges' lowest forms tie. Unless they say otherwise, levels are counted from the same method's conduction edge in the perfect cell, with its atoms at rest, so a positive one is in the band. The valence edge is that cell's highest filled level, and a level under it means that the holes would rather be in the band. Two charges' forms may lie at different places, and what is calculated from both then includes the energy of that move. The edges are from a 2×2×2 mesh through Γ. Electrons that spread over more than a quarter of the atoms are the band's, and give no value. Atoms' charges and spins, lengths and harmonic wavenumbers are r²SCAN's, the last with all but the defect's own atoms held. A free energy adds the ideal gases, those atoms' modes and an O₂'s spin states, less the chosen O's three modes for each O of the film that those atoms include or replace, and no other change in the film's vibrations or edges. To see whether the glass itself had relaxed, each of r²SCAN's forms was undone and relaxed, which can miss a gain. A form one hop away wasn't, and may include one. It's the end of a hop that was recorded, and others may end lower. In, Ga and Zn count as bonded to O, F or N within 2.65, 2.35 and 2.5 Å, and to Cl within 0.35 more. Two anions are bonded within 2.1 Å, or 2.3 with Cl. A metal's count of O leaves out an added O₂. Its bond to O is broken or made if it passes that length by 0.15 Å on both sides. Coordinates are in Å from the middle of the defect's anions, or from the O that has most of a lone hole, as are a form's distances to the chosen site and to other forms. The film's change leaves out any atom that is added or taken out, with its bonds.", "film's_making": "The film is modelled by 8 cubic, periodic and stoichiometric cells of 168 atoms, with no surface and no hydrogen of their own. A learned potential cooled each from a melt, at 3 K/ps from 1,900 to 700 K, at no pressure. r²SCAN relaxed the cells to zero pressure, though a cube keeps a shear stress of about 1 GPa, and aged them: it put a vacancy (neutral, and +2) or a proton at each O, or a hydride beside each metal atom, relaxed, undid that and relaxed again, and kept any form that was over 0.04 eV lower with no O–O or metal–metal bond. A wider search can still find lower ones. A sputtered or ALD film isn't made so, and its structure may differ.", "known_errors": "At 30 sites of ten such defects in three compositions, r²SCAN's search was repeated with up to twice the starts and other random shakes. Of their 55 forms, 51 kept their energy within 0.05 eV. The other four differed by 0.3 to 0.5 eV (20 to 35% of r²SCAN's mean gap), two each way, so a search can miss a lower form. In cells four times as large, relaxed again in r²SCAN at the lower cutoff and with no new search, 55 formation energies moved by 0.13 eV, and 39 levels by 0.12 (root mean squares; both about 9% of that gap). Those of charged added O, of two holes and of two trapped electrons moved by up to 0.5. At the same structures, 16 r²SCAN levels differed in VASP by 0.04 eV, and 47 formation energies by 0.08 (root mean squares; 3 and 6% of that gap). From each method's conduction edge, 27 two-electron levels of added O, and of N, F or Cl in an O's place, lay on average 0.60 eV higher in r²SCAN than in the RPA with G₀W₀'s edge, and 0.42 higher in HSE06 (20 and 14% of G₀W₀'s gap). DD-PBE0's and HISS's differed from the RPA's by 2 and 4% of it (root mean squares).", "lab_check": "No energy or level of this defect in an amorphous film was compared with a measurement, so those and their trends with composition are unchecked. We found no sound measured energy of a peroxide of In, Ga or Zn. In crystals, the enthalpies of making Li₂O₂, SrO₂ and BaO₂ from their metals' oxides and O₂ were compared with measured ones, at 298 K and with r²SCAN's harmonic modes. HSE06's were too high by 0.29 eV for each added O (a root mean square; 49% of their size), which misses our bar of 0.2 eV, DD-PBE0's by 49%, HISS's by 41% and r²SCAN's by 27%. HSE06's changes between metals were off by 17% of the measured changes, within our bar of 50%. HSE06's gap of amorphous InGaZnO₄ is 21% under measured ones, and DD-PBE0's and HISS's are 8 to 9% over.", "cell": {"atoms": "In24 Ga24 Zn24 O96", "side_Å": 12.76, "film's_density_g/cm³": 5.88}, "site": "cell 4, site 88, an O that was chosen at random, apart from its cell's others", "cell's_gap_eV": {"r²SCAN": 1.55, "HSE06": 2.65, "DD-PBE0": 3.59, "HISS": 3.59, "HSE06, relaxed": 2.69}, "calculated_static_permittivity_in_the_correction": 12.8, "charges": [{"charge": "0", "starting_structures": "48", "it_is": "a peroxide ion", "bonds": ["O–O at 1.465 Å"], "its_anions": [{"atom": "O", "its_metals_(and_how_many_O_each_has)": "Zn at 2.05 Å (4 O), In at 2.24 Å (6 O), In at 2.26 Å (6 O)", "Bader_charge_e": -0.73}, {"atom": "O", "its_metals_(and_how_many_O_each_has)": "In at 2.13 Å (6 O), In at 2.17 Å (6 O)", "Bader_charge_e": -0.68}], "from_the_chosen_site_Å": 2.87, "film's_change": {"furthest_move": "Zn by 0.74 Å", "move_over_0.5_Å": "1 Zn and 2 O", "bonds_broken": "2 In–O", "bonds_made": "2 Zn–O"}, "atoms_within_3.5_Å_xyz": "O 0.57 0.10 0.44; O -0.57 -0.10 -0.44; In -0.59 -0.23 2.33; In 0.14 -0.05 -2.46; In -1.72 1.74 -0.33; Zn 1.86 -1.39 1.01; In 1.92 1.85 -0.07; O -1.64 1.53 1.73; O -1.25 -2.07 1.70; O 0.08 3.00 -0.29; O 1.76 1.39 -2.09; O 2.88 0.28 1.20; O -1.33 1.74 -2.54; O 1.72 -1.43 -2.60; O -3.33 0.38 -0.92; O -1.41 -1.42 -2.84", "its_own_atoms'_wavenumbers_cm⁻¹": [927, 455, 428, 375, 354, 260], "formation_energy_eV": {"r²SCAN": 0.9, "HSE06": 1.02, "DD-PBE0": 0.99, "HISS": 0.86, "HSE06, relaxed": 1.01}, "to_add_for_a_free_energy_eV": {"against": "0.2 bar of O₂"}}, {"charge": "−1", "starting_structures": "8", "its_anions": [{"atom": "O", "its_metals_(and_how_many_O_each_has)": "Ga at 1.91 Å (5 O), Ga at 2.10 Å (6 O), In at 2.19 Å (6 O), In at 2.28 Å (6 O)", "Bader_charge_e": -1.32}], "atoms_with_at_least_0.1_of_the_hole's_spin": [{"atom": "O", "its_metals_(and_how_many_O_each_has)": "Ga at 1.93 Å (4 O), Ga at 2.02 Å (5 O), Zn at 2.09 Å (4 O)", "Bader_charge_e": -0.93, "spin": 0.61, "is_the_defect's_own_atom": false}, {"atom": "O", "its_metals_(and_how_many_O_each_has)": "Ga at 1.88 Å (4 O), Ga at 1.88 Å (4 O), In at 2.19 Å (6 O)", "Bader_charge_e": -1.21, "spin": 0.19, "from_the_first_Å": 2.35, "is_the_defect's_own_atom": false}, {"atom": "O", "its_metals_(and_how_many_O_each_has)": "Ga at 1.90 Å (5 O), Zn at 1.99 Å (4 O), In at 2.23 Å (6 O), In at 2.41 Å (6 O)", "Bader_charge_e": -1.26, "spin": 0.11, "from_the_first_Å": 2.49, "is_the_defect's_own_atom": false}], "from_the_chosen_site_Å": 2.49, "film's_change": {"furthest_move": "O by 1.57 Å", "move_over_0.5_Å": "4 O and 2 Zn", "bonds_broken": "2 In–O and 3 Zn–O", "bonds_made": "1 In–O and 3 Zn–O"}, "atoms_within_3.5_Å_xyz": "O 0.00 0.00 0.00; Ga 0.58 -0.76 1.65; Ga 1.76 0.92 -0.67; In -2.12 0.25 -0.47; In 0.42 -1.89 -1.20; O 1.97 0.67 1.47; O -1.07 -0.56 -2.29; O 0.55 -2.43 0.80; O 2.34 -0.79 -1.22; O 1.04 2.55 -0.17; O -1.29 -1.18 2.28; O -1.63 2.06 -1.54; O -2.48 1.37 1.32; O -2.63 -1.69 0.41; Zn -0.49 1.17 -2.94; O 1.47 1.26 -2.61; Ga 1.31 2.52 1.63; Ga -0.46 3.36 -0.81", "formation_energy_eV": {"r²SCAN": 0.35, "HSE06": 0.61, "DD-PBE0": 0.19, "HISS": 0.12, "HSE06, relaxed": 0.56}, "of_which_the_images'_correction_in_r²SCAN_eV": 0.07, "the_hole_as_it_relaxed_in_HSE06_directly,_with_that_method's_lengths_and_spins": {"its_anions": [{"atom": "O", "its_metals_(and_how_many_O_each_has)": "Ga at 1.90 Å (5 O), Ga at 2.12 Å (6 O), In at 2.18 Å (6 O), In at 2.26 Å (6 O)"}], "atoms_with_at_least_0.1_of_the_hole's_spin": [{"atom": "O", "its_metals_(and_how_many_O_each_has)": "Ga at 1.94 Å (4 O), Ga at 2.05 Å (5 O), Zn at 2.11 Å (4 O)", "spin": 0.71, "is_the_defect's_own_atom": false}, {"atom": "O", "its_metals_(and_how_many_O_each_has)": "Ga at 1.87 Å (4 O), Ga at 1.88 Å (4 O), In at 2.18 Å (6 O)", "spin": 0.17, "from_the_first_Å": 2.3, "is_the_defect's_own_atom": false}], "from_the_chosen_site_Å": 2.49, "from_the_other_charges'_forms_Å": {"0": 4.5, "−2": 0.0}, "film's_change": {"furthest_move": "O by 1.58 Å", "move_over_0.5_Å": "4 O and 3 Zn", "bonds_broken": "2 In–O and 3 Zn–O", "bonds_made": "1 In–O and 3 Zn–O"}, "formation_energy_eV": {"HSE06, relaxed": 0.56}}}, {"charge": "−2", "starting_structures": "39", "it_is": "an oxide ion", "its_anions": [{"atom": "O", "its_metals_(and_how_many_O_each_has)": "Ga at 1.94 Å (5 O), Ga at 2.05 Å (6 O), In at 2.17 Å (6 O), In at 2.26 Å (6 O)", "Bader_charge_e": -1.32}], "from_the_chosen_site_Å": 2.48, "film's_change": {"furthest_move": "O by 1.55 Å", "move_over_0.5_Å": "4 O and 2 Zn", "bonds_broken": "2 In–O and 3 Zn–O", "bonds_made": "1 In–O and 3 Zn–O"}, "atoms_within_3.5_Å_xyz": "O 0.00 0.00 0.00; Ga 0.48 -0.75 1.72; Ga 1.72 0.92 -0.63; In -2.11 0.24 -0.44; In 0.41 -1.88 -1.18; O 1.94 0.70 1.47; O -1.06 -0.55 -2.30; O 0.57 -2.41 0.82; O 2.33 -0.77 -1.23; O 1.03 2.57 -0.16; O -1.28 -1.12 2.31; O -1.65 2.05 -1.53; O -2.48 1.39 1.33; Zn -0.51 1.18 -2.95; O 1.45 1.28 -2.59; O -2.78 -1.69 0.19; Ga 1.30 2.54 1.64; Ga -0.48 3.36 -0.80", "its_own_atoms'_wavenumbers_cm⁻¹": [558, 460, 395], "formation_energy_eV": {"r²SCAN": -0.73, "HSE06": -0.86, "DD-PBE0": -1.69, "HISS": -1.88, "HSE06, relaxed": -0.92}, "of_which_the_images'_correction_in_r²SCAN_eV": 0.37, "to_add_for_a_free_energy_eV": {"against": "0.2 bar of O₂"}}], "between_the_charges'_forms_in_r²SCAN_Å": {"0 and −1": 4.5, "0 and −2": 4.5, "−1 and −2": 0.0}, "levels_from_the_conduction_edge_eV": {"(0/−2)": {"r²SCAN": -0.81, "HSE06": -0.94, "DD-PBE0": -1.34, "HISS": -1.37, "HSE06, relaxed": -0.97}, "(0/−1)": {"r²SCAN": -0.55, "HSE06": -0.41, "DD-PBE0": -0.8, "HISS": -0.74, "HSE06, relaxed": -0.45}, "(−1/−2)": {"r²SCAN": -1.07, "HSE06": -1.47, "DD-PBE0": -1.88, "HISS": -2.0, "HSE06, relaxed": -1.48}}, "those_levels_over_the_valence_edge_eV": {"(0/−2)": {"r²SCAN": 0.74, "HSE06": 1.71, "DD-PBE0": 2.25, "HISS": 2.22, "HSE06, relaxed": 1.73}, "(0/−1)": {"r²SCAN": 1.0, "HSE06": 2.24, "DD-PBE0": 2.8, "HISS": 2.85, "HSE06, relaxed": 2.25}, "(−1/−2)": {"r²SCAN": 0.47, "HSE06": 1.19, "DD-PBE0": 1.71, "HISS": 1.6, "HSE06, relaxed": 1.21}}, "correlation_energy_U,_the_second_electron's_level_less_the_first's_eV": {"r²SCAN": -0.52, "HSE06": -1.05, "DD-PBE0": -1.09, "HISS": -1.25, "HSE06, relaxed": -1.04}, "stablest_of_these_charges_at_the_conduction_edge,_before_any_hop": {"r²SCAN": "−2", "HSE06": "−2", "DD-PBE0": "−2", "HISS": "−2", "HSE06, relaxed": "−2"}, "those_methods_agree_on_it": true, "notes": ["At charge −1, the film doesn't go back once the defect is undone, but in r²SCAN stays 0.61 eV over where it began.", "At charge −2, the film doesn't go back once the defect is undone, but in r²SCAN stays 0.61 eV over where it began."], "note_on_the_runs": "A run of rough relaxations has up to four, with the time of all and the steps of the longest.", "run_times": ["rough r²SCAN relaxations of a search, in our DFT code, 37 runs (168 to 169 atoms): 132 to 923 s each on 4 vCPUs (AMD EPYC, Intel Xeon).", "relaxations with a learned potential, and not DFT, 2 runs (169 atoms): 6 s each on one shared H100.", "r²SCAN relaxation and single point, in our DFT code, 6 runs (168 to 169 atoms): 148 to 778 s each on 8 vCPUs (AMD EPYC, Intel Xeon).", "single points in HSE06, DD-PBE0, HISS, with the search for lower states, in our DFT code, 3 runs (169 atoms): 48 to 88 s each on one H100.", "HSE06 relaxation and single point, in our DFT code, 4 runs (169 atoms): 22 to 42 s each on one H100.", "r²SCAN force constants by finite differences, in our DFT code, 3 runs (168 to 169 atoms): 193 to 632 s each on 8 vCPUs (AMD EPYC, Intel Xeon).", "the molecule O₂ in each method, in our DFT code (2 atoms): 256 s on 8 vCPUs (AMD EPYC).", "rough r²SCAN relaxations of a search, in our DFT code (168 atoms): 49 s on 8 vCPUs (AMD EPYC).", "single points in HSE06, DD-PBE0, HISS, with the search for lower states, in our DFT code (168 atoms): 43 s on one H200.", "HSE06 relaxation and single point, in our DFT code (168 atoms): 19 s on one H200.", "single points in r²SCAN, HSE06, DD-PBE0, HISS, with the search for lower states, in our DFT code (168 atoms): 173 s on one H200.", "single points in HSE06, with the search for lower states, in our DFT code (168 atoms): 38 s on one H200."]}